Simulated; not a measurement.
{"title": "Co-reactant's ligand exchange, on α-cristobalite SiO₂(101) with 4.9 single silanols per nm²: first VCp₂ binds at O–H and loses Cp as CpH; and in this step H₂O replaces the grafted group's Cp with OH, releasing CpH", "sort": "co-reactant's ligand exchange", "process": "Steps of this sort occur in a co-reactant's half-cycle of atomic layer deposition. These molecules and this surface are one of many combinations that were calculated for comparison, and need not be a working process.", "equation": "O–V(C₅H₅)* + H₂O → O–V(OH)* + CpH", "notation": "A star marks what is bound to the surface. The atoms before a grafted atom count the surface's hydrogens that its ligands have taken, and it may be bonded to more. Cp is cyclopentadienyl.", "surface": "α-cristobalite SiO₂(101) with 4.9 single silanols per nm², carrying the product of O–H* + VCp₂ → O–V(C₅H₅)* + CpH. Its V atom is bonded to one O and one OH of the face's own", "molecules": ["VCp₂, bis(cyclopentadienyl)vanadium", "H₂O, water", "CpH, cyclopentadiene"], "series": [{"series": "on α-cristobalite SiO₂(101) with 4.9 single silanols per nm²: first M(C₅H₅)₂ binds at O–H and loses Cp as CpH; and in this step H₂O replaces the grafted group's Cp with OH, releasing CpH", "what_changes": "the central atom M", "here": "V"}], "method": {"slab": "The slab was cut from the bulk crystal, with two sheets of tetrahedra. Its lowest layers are held at the bulk's places, and their cut bonds are capped with H. Its top was annealed with the learned potential PET-MAD-S 1.6, and r²SCAN+rVV10 then chose among several forms. The cell has r²SCAN+rVV10's own lattice constants. For this record DFT relaxed all but the 40 held atoms of the slab's 122 (VSi₃₂C₅H₂₀O₆₄), in a periodic cell of 12.86 by 12.86 Å at 99° (1.63 nm²) that is 25 Å high.", "dft": "Plane-wave PAW DFT in our DFT code, with a cutoff of 540 eV (around which the plane waves fade out), the Γ point alone, Gaussian smearing of 0.01 eV and a dipole correction. Each gas is one molecule in a box, at the same cutoff. Structures were converged on r²SCAN+rVV10's own forces, to 0.03 eV/Å unless a doubt says otherwise, by our optimiser, in which a learned potential only chooses the next point. Each energy is then a single point with a search for lower electronic states, magnetic ones included. The values in HSE06-D3(BJ), rev-vdW-DF2, RPBE and ωB97M-V are such single points on r²SCAN+rVV10's structures, and not those methods' own minima or saddles. RPBE has no dispersion term, so can put a state that dispersion binds, as it does a large adsorbed molecule, far too high.", "search": "Paths were searched with the potential PET-MAD (PET-MAD-S 1.6, learned from r²SCAN without spin), with D3(BJ) added. From 5 choices of reacting atoms it relaxed 196 poses with the bonds half made, tried to climb from 25 of them to saddles, and drove the bonds from 20 other starts, and found 30 paths, repeats included. The choices were of these sorts: at the grafted V, with the molecule's hydrogen going straight to the C₅H₅; at the grafted V, with the molecule's proton passed on by an OH bonded to one Si and one V; at the grafted V, with the molecule's proton passed on by an OH bonded to one Si. A second learned potential made 154 further searches for saddles and relaxed 200 poses of the adsorbed gas. The path that is given began as the second potential's proposal. 7 of the lowest paths were then tried in DFT. The record gives one that runs downhill from the gas if there is one, and otherwise the lowest, preferring those without side reactions. Each saddle has a negative curvature in DFT, and was followed down on both sides. A lower path, or another reaction altogether, may exist. Any barrier between the gas and the path's start wasn't searched for in DFT.", "zero_point_terms": "They are harmonic, from the vibrations of 17 atoms at and around the reacting bonds, with all the others held. Each is for r²SCAN+rVV10's own states, and needn't suit a method whose value is between others.", "warnings": "The optimiser's points go through the program's interface for dynamics, which can warn of a trajectory's energy whenever the search jumps to an unrelated structure. A real change of electronic state at a given structure shows against its single point, and is then listed as a doubt."}, "known_errors": ["This sort of step missed our check against measurements. Against 4 measured apparent activation energies, of silanes with silica's OH and of water with Al–CH₃, with zero-point terms added, r²SCAN+rVV10 was off by 0.27 eV on average (31% of their mean size), and too low in 2. On the same structures the error was 0.26 eV (30%) in HSE06-D3(BJ), 0.28 eV (33%) in rev-vdW-DF2, 0.48 eV (56%) in RPBE. Of 5 differences over 0.3 eV between those cases, r²SCAN+rVV10 had the right sign in 3, and was off by 0.45 eV (55%) on average. One reference was measured in supercritical CO₂, and one is our slope through two measured rates. No barrier of a metal precursor, or on a nitride, was checked. As a rough test of energies, one molecule's ligand exchanges in r²SCAN+rVV10 released this share of a whole cycle's measured heat, which includes the film's condensation: 72% for Al₂O₃.", "In 97 random steps of this kind, searched with one potential, a second search with twice the tries found a path more than 0.1 eV lower, or one with no barrier, in 16, where barriers averaged 0.9 eV. Three slower ones hadn't ended, and neither search can find a mechanism that wasn't among its routes.", "On our structures, mostly of non-metals, VASP's single points repeated 133 of r²SCAN+rVV10's barriers to 0.008 eV on average (1% of their mean size), and 159 reaction energies to 0.012 eV (1%). A finer k-mesh moved such values by under 0.01 eV on average (under 1%), and by 0.17 eV at most.", "Energies are electronic ones, extrapolated to no smearing, with no zero-point, thermal or entropy terms and no spin–orbit coupling. They hold for this slab and coverage, and the slab's size wasn't varied for this case."], "doubts": ["Some of these results are doubtful; see the notes after them."], "reacting_bonds": {"site_and_mechanism": "at the grafted V, with the molecule's proton passed on by an OH bonded to one Si and one V", "bonds_to_form": ["V112–O123", "H124–O104", "H108–C114"], "bonds_to_break": ["O123–H124", "O104–H108"], "bonds_free_to_break_or_stay": ["V112–C113", "V112–C114", "V112–C115", "V112–C116", "V112–C117"]}, "outcome": "Two saddles were found on the path. The path's largest rise is from the adsorbed complex to the products apart.", "values": [{"quantity": "barrier", "definition": "The energy of saddle 1 less that of the adsorbed complex. It's the path's largest rise from a minimum to a later saddle. The path itself starts 0.06 eV above the latter, and no barrier between those two was calculated.", "eV": null}, {"quantity": "saddle's energy from the gas", "definition": "The energy of saddle 1 less that of the reactants apart. It's negative where the saddle lies below the gas's level.", "eV": null}, {"quantity": "reverse barrier", "definition": "The energy of saddle 1 less that of intermediate 1. It's the largest such rise on the way back from the path's end.", "eV": null}, {"quantity": "largest rise", "definition": "Each method's own largest rise from one state to a later one, between the reactants and the products, among the states that it calculated. In r²SCAN+rVV10 it's from the adsorbed complex to the products apart. In RPBE it would be the barrier, and is left out.", "eV": {"r²SCAN+rVV10": 1.93, "HSE06-D3(BJ)": 1.81, "rev-vdW-DF2": 1.67, "RPBE": null}, "agreement": "The slab's 3 methods with dispersion span 0.26 eV, or 13% of r²SCAN+rVV10's value.", "zero_point_term_to_add_eV": {"r²SCAN+rVV10": -0.09}}, {"quantity": "adsorption energy", "definition": "The energy of the adsorbed complex less that of the reactants apart. It's negative where the gas binds, before it reacts. Only places near the reacting sites were searched.", "eV": {"r²SCAN+rVV10": -0.97, "HSE06-D3(BJ)": -0.83, "rev-vdW-DF2": -0.78, "RPBE": -0.36}, "agreement": "The slab's 3 methods with dispersion agree on the sign, and span 0.19 eV, or 20% of r²SCAN+rVV10's value. RPBE, without dispersion, has the same sign as r²SCAN+rVV10.", "zero_point_term_to_add_eV": {"r²SCAN+rVV10": 0.11}}, {"quantity": "reaction energy", "definition": "The energy of the products apart less that of the reactants apart. It's negative where the step releases energy. The surface after was relaxed from this path's end, and may not be in its lowest form.", "eV": {"r²SCAN+rVV10": 0.96, "HSE06-D3(BJ)": 0.98, "rev-vdW-DF2": 0.89, "RPBE": 0.66}, "agreement": "The slab's 3 methods with dispersion agree on the sign, and span 0.09 eV, or 9% of r²SCAN+rVV10's value. RPBE, without dispersion, has the same sign as r²SCAN+rVV10.", "zero_point_term_to_add_eV": {"r²SCAN+rVV10": 0.02}}, {"quantity": "reaction energy to the lowest product found", "definition": "The same equation's energy, to the lowest product of a separate search over sites and conformers, which a learned potential proposed and DFT relaxed. No path to that product was calculated. This case's series take this value. Its route or site, before it relaxed: at the grafted V, with the molecule's proton passed on by an OH bonded to one Si. In it O97 is bonded to H124 and Si73; V112 is bonded to O98, O123 and O104; O123 is bonded to H125 and V112; H124 is bonded to O97.", "eV": {"r²SCAN+rVV10": 0.87, "HSE06-D3(BJ)": 0.92, "rev-vdW-DF2": 0.87, "RPBE": 0.65}, "agreement": "The slab's 3 methods with dispersion agree on the sign, and span 0.05 eV, or 6% of r²SCAN+rVV10's value. RPBE, without dispersion, has the same sign as r²SCAN+rVV10."}, {"quantity": "reaction energy before anything leaves", "definition": "The energy of the path's end less that of the reactants apart.", "eV": {"r²SCAN+rVV10": -0.36, "HSE06-D3(BJ)": -0.02, "rev-vdW-DF2": -0.3, "RPBE": 0.08}, "agreement": "The slab's 3 methods with dispersion agree on the sign, and span 0.34 eV, or 94% of r²SCAN+rVV10's value. RPBE, without dispersion, has the opposite sign to r²SCAN+rVV10.", "zero_point_term_to_add_eV": {"r²SCAN+rVV10": 0.06}}, {"quantity": "desorption energy of what leaves", "definition": "The energy of the products apart less that of the path's end. It includes the surface's relaxation afterwards, and no barrier to it was searched for.", "eV": {"r²SCAN+rVV10": 1.32, "HSE06-D3(BJ)": 1.0, "rev-vdW-DF2": 1.18, "RPBE": 0.58}, "agreement": "The slab's 3 methods with dispersion agree on the sign, and span 0.32 eV, or 24% of r²SCAN+rVV10's value. RPBE, without dispersion, has the same sign as r²SCAN+rVV10.", "zero_point_term_to_add_eV": {"r²SCAN+rVV10": -0.04}}], "notes": ["No rate is given, since the barrier or the vibrations that were calculated don't support one."], "states": {"about": "All of these are r²SCAN+rVV10's, unless a key names another method. An atom's number is its place in the cell, and a bonded neighbour is any atom within about 1.3 times the sum of the covalent radii, which at a saddle can be a mere contact. Energies count from the surface before the step, with any arriving gas far away. An imaginary wavenumber is from DFT's curvature along a direction that the optimiser's model gave, so its size is a lower limit. Stiff vibrations are the harmonic ones above 1300 cm⁻¹, of the atoms around the reacting bonds alone. Atoms' moments are Hirshfeld's. A slab's gap and edges are those of the whole thin slab at its k-points, surface states and underside included, so they aren't the material's own. Where a molecule has no bound empty level, its LUMO is a state of its box. The dipole is the whole cell's, and is positive where its positive end is on top.", "in_order": [{"state": "the surface before the step", "is": "a minimum", "lengths_Å": {"H108–C114": 3.0, "O104–H108": 0.96, "V112–C113": 2.26, "V112–C114": 2.26, "V112–C115": 2.23, "V112–C116": 2.24, "V112–C117": 2.23}, "bonded_neighbours_Å": {"O104": "H108 0.96, Si81 1.66, V112 2.22", "H108": "O104 0.96", "V112": "O98 1.98, O104 2.22, C115 2.23, C117 2.23, C116 2.24, C113 2.26, C114 2.26", "C113": "H118 1.08, C114 1.42, C117 1.42, V112 2.26", "C114": "H119 1.08, C113 1.42, C115 1.42, V112 2.26", "C115": "H120 1.08, C114 1.42, C116 1.42, V112 2.23", "C116": "H121 1.08, C117 1.42, C115 1.42, V112 2.24", "C117": "H122 1.08, C116 1.42, C113 1.42, V112 2.23"}, "bader_charges_e": {"O104": -1.45, "H108": 0.62, "V112": 1.38, "C113": -0.17, "C114": -0.16, "C115": -0.16, "C116": -0.15, "C117": -0.16}, "moments_muB": {"cell": 3.0, "V112": 2.62}, "gap_eV": {"r²SCAN+rVV10": 1.94, "HSE06-D3(BJ)": 3.54}, "band_edges_from_the_vacuum_eV": {"r²SCAN+rVV10": {"highest_filled": -3.84, "lowest_empty": -1.9}, "HSE06-D3(BJ)": {"highest_filled": -4.89, "lowest_empty": -1.35}}, "dipole_e_Å": 0.09}, {"state": "the arriving gas", "is": "a molecule of H₂O", "lengths_Å": {"O123–H124": 0.96}, "stiff_vibrations_per_cm": [1642, 3811, 3913], "bonded_neighbours_Å": {"O123": "H124 0.96, H125 0.96", "H124": "O123 0.96"}, "bader_charges_e": {"O123": -1.13, "H124": 0.57}, "homo_lumo_gap_eV": {"r²SCAN+rVV10": 7.22, "HSE06-D3(BJ)": 7.97}}, {"state": "the adsorbed complex", "is": "a minimum off the path, the lowest that was found with the gas whole, which may lie at another site", "energy_eV": -0.97, "lengths_Å": {"O123–H124": 0.97, "O123–V112": 2.15, "H125–V112": 2.57}, "bonded_neighbours_Å": {"V112": "O98 2.05, O123 2.15, O104 2.29, C115 2.25, C116 2.26, C114 2.27, C113 2.27, C117 2.27", "O123": "H125 0.97, H124 0.97, V112 2.15", "H124": "O123 0.97", "H125": "O123 0.97"}, "bader_charges_e": {"V112": 1.44, "O123": -1.24, "H124": 0.63, "H125": 0.61, "sum over the atoms from the gas": 0.01}, "moments_muB": {"cell": 3.0, "V112": 2.58}, "gap_eV": {"r²SCAN+rVV10": 1.86, "HSE06-D3(BJ)": 3.0}, "dipole_e_Å": -0.11}, {"state": "the path's start", "is": "a minimum", "energy_eV": -0.92, "lengths_Å": {"V112–O123": 2.17, "H124–O104": 2.74, "H108–C114": 2.96, "O123–H124": 0.96, "O104–H108": 0.97, "V112–C113": 2.26, "V112–C114": 2.27, "V112–C115": 2.27, "V112–C116": 2.26, "V112–C117": 2.26}}, {"state": "saddle 1", "is": "a saddle", "energy_eV": 0.17, "lengths_Å": {"V112–O123": 2.15, "H124–O104": 2.36, "H108–C114": 1.4, "O123–H124": 0.97, "O104–H108": 1.34, "V112–C113": 2.23, "V112–C114": 2.18, "V112–C115": 2.27, "V112–C116": 2.3, "V112–C117": 2.29}, "angles_deg": {"H124–O123–V112": 103, "C113–V112–O123": 93, "C114–V112–O123": 120, "C115–V112–O123": 156, "C116–V112–O123": 136, "C117–V112–O123": 102, "O123–H124–O104": 107, "H108–O104–H124": 105, "O104–H108–C114": 163, "V112–C114–H108": 59}, "imaginary_wavenumber_per_cm": 1239, "bonded_neighbours_Å": {"O104": "Si81 1.60, V112 2.14", "H108": "C114 1.40, V112 1.88", "V112": "H108 1.88, O98 2.01, O104 2.14, O123 2.15, C114 2.18, C113 2.23, C115 2.27, C117 2.29, C116 2.30", "C113": "H118 1.08, C117 1.40, C114 1.46, V112 2.23", "C114": "H119 1.09, H108 1.40, C113 1.46, C115 1.47, V112 2.18", "C115": "H120 1.08, C116 1.40, C114 1.47, V112 2.27", "C116": "H121 1.08, C115 1.40, C117 1.43, V112 2.30", "C117": "H122 1.08, C113 1.40, C116 1.43, V112 2.29", "O123": "H124 0.97, H125 0.98, V112 2.15", "H124": "O123 0.97"}, "bader_charges_e": {"O104": -1.51, "H108": 0.38, "V112": 1.55, "C113": -0.15, "C114": -0.27, "C115": -0.14, "C116": -0.12, "C117": -0.14, "O123": -1.22, "H124": 0.6}, "moments_muB": {"cell": 3.0, "V112": 2.37, "C115": 0.11}, "gap_eV": {"r²SCAN+rVV10": 1.52, "HSE06-D3(BJ)": 2.6}, "dipole_e_Å": 0.48}, {"state": "intermediate 1", "is": "a minimum", "energy_eV": -0.74, "lengths_Å": {"V112–O123": 2.15, "H124–O104": 2.37, "H108–C114": 1.1, "O123–H124": 0.97, "O104–H108": 2.82, "V112–C113": 2.24, "V112–C114": 2.5, "V112–C115": 2.35, "V112–C116": 2.32, "V112–C117": 2.29}, "bonded_neighbours_Å": {"O104": "Si81 1.59, V112 1.94", "H108": "C114 1.10", "V112": "O104 1.94, O98 1.98, O123 2.15, C113 2.24, C117 2.29, C116 2.32, C115 2.35, C114 2.50", "C113": "H118 1.08, C117 1.39, C114 1.51, V112 2.24", "C114": "H108 1.10, H119 1.11, C115 1.51, C113 1.51, V112 2.50", "C115": "H120 1.08, C116 1.38, C114 1.51, V112 2.35", "C116": "H121 1.08, C115 1.38, C117 1.44, V112 2.32", "C117": "H122 1.08, C113 1.39, C116 1.44, V112 2.29", "O123": "H124 0.97, H125 0.98, V112 2.15", "H124": "O123 0.97"}, "bader_charges_e": {"O104": -1.54, "H108": 0.04, "V112": 1.67, "C113": -0.18, "C114": -0.02, "C115": -0.16, "C116": -0.11, "C117": -0.13, "O123": -1.22, "H124": 0.6}, "moments_muB": {"cell": 3.0, "V112": 2.22, "C115": 0.17, "C117": 0.12}, "gap_eV": {"r²SCAN+rVV10": 1.34, "HSE06-D3(BJ)": 2.2}, "dipole_e_Å": 0.61}, {"state": "saddle 2", "is": "a saddle", "energy_eV": -0.16, "lengths_Å": {"V112–O123": 1.97, "H124–O104": 1.09, "H108–C114": 1.1, "O123–H124": 1.4, "O104–H108": 3.32, "V112–C113": 2.29, "V112–C114": 2.42, "V112–C115": 2.27, "V112–C116": 2.33, "V112–C117": 2.32}, "angles_deg": {"H124–O123–V112": 76, "C113–V112–O123": 97, "C114–V112–O123": 97, "C115–V112–O123": 129, "C116–V112–O123": 156, "C117–V112–O123": 127, "O123–H124–O104": 147, "H108–O104–H124": 65, "O104–H108–C114": 108, "V112–C114–H108": 80}, "imaginary_wavenumber_per_cm": 99, "bonded_neighbours_Å": {"O104": "H124 1.09, Si81 1.63, V112 2.24", "H108": "C114 1.10", "V112": "O98 1.96, O123 1.97, O104 2.24, H124 2.12, C115 2.27, C113 2.29, C117 2.32, C116 2.33, C114 2.42", "C113": "H118 1.08, C117 1.38, C114 1.51, V112 2.29", "C114": "H119 1.10, H108 1.10, C113 1.51, C115 1.51, V112 2.42", "C115": "H120 1.08, C116 1.38, C114 1.51, V112 2.27", "C116": "H121 1.08, C115 1.38, C117 1.44, V112 2.33", "C117": "H122 1.08, C113 1.38, C116 1.44, V112 2.32", "O123": "H125 0.96, V112 1.97", "H124": "O104 1.09, V112 2.12"}, "bader_charges_e": {"O104": -1.51, "H108": 0.04, "V112": 1.63, "C113": -0.16, "C114": -0.04, "C115": -0.17, "C116": -0.11, "C117": -0.1, "O123": -1.26, "H124": 0.63}, "moments_muB": {"cell": 3.0, "V112": 2.3, "C113": 0.12}, "gap_eV": {"r²SCAN+rVV10": 1.04, "HSE06-D3(BJ)": 2.29}, "dipole_e_Å": 0.57}, {"state": "the path's end", "is": "a minimum", "energy_eV": -0.36, "lengths_Å": {"V112–O123": 1.93, "H124–O104": 0.98, "H108–C114": 1.1, "O123–H124": 1.95, "O104–H108": 3.9, "V112–C113": 2.3, "V112–C114": 2.56, "V112–C115": 2.25, "V112–C116": 2.26, "V112–C117": 2.27}, "bonded_neighbours_Å": {"O104": "H124 0.98, Si81 1.65, V112 2.34", "H108": "C114 1.10", "V112": "O98 1.89, O123 1.93, O104 2.34, C115 2.25, C116 2.26, C117 2.27, C113 2.30, C114 2.56", "C113": "H118 1.08, C117 1.39, C114 1.51, V112 2.30", "C114": "H108 1.10, H119 1.11, C115 1.51, C113 1.51, V112 2.56", "C115": "H120 1.08, C116 1.40, C114 1.51, V112 2.25", "C116": "H121 1.08, C115 1.40, C117 1.44, V112 2.26", "C117": "H122 1.08, C113 1.39, C116 1.44, V112 2.27", "O123": "H125 0.96, V112 1.93", "H124": "O104 0.98"}, "bader_charges_e": {"O104": -1.45, "H108": 0.01, "V112": 1.69, "C113": -0.19, "C114": 0.01, "C115": -0.19, "C116": -0.13, "C117": -0.1, "O123": -1.24, "H124": 0.63}, "moments_muB": {"cell": 3.0, "V112": 2.14, "C113": 0.16, "C115": 0.15, "C116": 0.11}, "gap_eV": {"r²SCAN+rVV10": 1.06, "HSE06-D3(BJ)": 2.01}, "dipole_e_Å": 0.73}, {"state": "the surface after the step", "is": "a minimum", "lengths_Å": {"V112–O123": 1.89, "H124–O104": 0.97, "O123–H124": 4.02}, "stiff_vibrations_per_cm": [3661, 3799], "bonded_neighbours_Å": {"O104": "H124 0.97, Si81 1.68, V112 2.10", "V112": "O98 1.87, O123 1.89, O104 2.10", "O123": "H125 0.96, V112 1.89", "H124": "O104 0.97"}, "bader_charges_e": {"O104": -1.45, "V112": 1.41, "O123": -1.23, "H124": 0.64}, "moments_muB": {"cell": 3.0, "V112": 2.79}, "gap_eV": {"r²SCAN+rVV10": 2.01, "HSE06-D3(BJ)": 3.63}, "band_edges_from_the_vacuum_eV": {"r²SCAN+rVV10": {"highest_filled": -4.14, "lowest_empty": -2.13}, "HSE06-D3(BJ)": {"highest_filled": -5.07, "lowest_empty": -1.44}}, "dipole_e_Å": 0.16}, {"state": "the leaving gas", "is": "a molecule of C₅H₆", "lengths_Å": {"H108–C114": 1.1}, "bonded_neighbours_Å": {"H108": "C114 1.10", "C113": "H118 1.08, C117 1.35, C114 1.50", "C114": "H108 1.10, H119 1.10, C113 1.50, C115 1.50", "C115": "H120 1.08, C116 1.35, C114 1.50", "C116": "H121 1.08, C115 1.35, C117 1.46", "C117": "H122 1.08, C113 1.35, C116 1.46"}, "bader_charges_e": {"H108": 0.03, "C113": -0.05, "C114": 0.02, "C115": -0.05, "C116": -0.04, "C117": -0.04}, "homo_lumo_gap_eV": {"r²SCAN+rVV10": 4.15, "HSE06-D3(BJ)": 5.0}}]}, "structures": {"about": "Positions in Å of the reacting groups and the atoms that hold them, with the vacuum along +z. The slab is periodic in its plane, so two bonded atoms may be printed a cell apart. The minima and saddles are r²SCAN+rVV10's.", "the path's start": "Si81 4.95 12.26 12.69; O98 1.42 11.69 13.70; O104 4.61 11.51 14.13; H108 5.03 10.65 14.25; V112 2.64 11.22 15.30; C113 2.88 10.54 17.45; C114 3.58 9.63 16.62; C115 2.64 8.99 15.76; C116 1.36 9.52 16.05; C117 1.50 10.48 17.09; H118 3.31 11.18 18.20; H119 4.64 9.44 16.65; H120 2.87 8.24 15.02; H121 0.44 9.26 15.55; H122 0.70 11.05 17.54; O123 2.93 13.33 15.69; H124 3.83 13.66 15.64; H125 2.37 13.95 15.16", "saddle 1": "Si81 4.97 12.28 12.80; O98 1.41 11.63 13.74; O104 4.65 11.70 14.26; H108 4.55 10.72 15.17; V112 2.76 11.32 15.19; C113 3.44 10.69 17.22; C114 4.07 9.88 16.18; C115 2.98 9.09 15.59; C116 1.78 9.49 16.19; C117 2.06 10.46 17.20; H118 3.97 11.38 17.87; H119 5.08 9.49 16.26; H120 3.10 8.36 14.81; H121 0.79 9.14 15.91; H122 1.33 10.96 17.82; O123 2.93 13.41 15.65; H124 3.81 13.64 15.32; H125 2.31 14.00 15.16", "saddle 2": "Si81 4.99 12.31 12.80; O98 1.49 11.49 13.76; O104 4.64 11.77 14.29; H108 3.89 10.95 17.42; V112 2.71 11.19 15.26; C113 1.73 10.63 17.24; C114 3.15 10.14 17.39; C115 3.28 9.21 16.20; C116 2.04 8.99 15.65; C117 1.09 9.89 16.27; H118 1.28 11.38 17.87; H119 3.30 9.60 18.34; H120 4.19 8.70 15.92; H121 1.80 8.31 14.85; H122 0.05 9.99 15.98; O123 3.25 13.02 15.76; H124 4.26 12.59 14.90; H125 2.80 13.83 15.49", "the path's end": "Si81 5.02 12.34 12.77; O98 1.53 11.30 13.76; O104 4.68 11.81 14.29; H108 3.41 11.41 17.96; V112 2.62 11.34 15.30; C113 1.53 10.56 17.16; C114 2.95 10.46 17.67; C115 3.62 9.74 16.53; C116 2.65 9.12 15.74; C117 1.37 9.64 16.13; H118 0.73 11.09 17.65; H119 2.97 9.83 18.59; H120 4.68 9.54 16.47; H121 2.84 8.43 14.94; H122 0.43 9.41 15.62; O123 2.98 13.19 15.71; H124 4.64 12.57 14.91; H125 2.68 13.60 16.53"}, "notes_on_the_results": {"doubts": ["Another proposed path, which might be lower, came to nothing in DFT. Its hardest step came after the ligand was freed."]}, "run_times": ["search for the lowest product with the learned potential PET-MAD and D3(BJ), 2 runs (125 to 133 atoms): 468 to 739 s each on 16 vCPUs (AMD EPYC).", "first guesses at the step's saddles with the learned potential PET-MAD and D3(BJ), 2 runs (125 to 133 atoms): 324 to 546 s each on 16 vCPUs (AMD EPYC, Intel Xeon).", "relaxations with a learned potential, and not DFT, 3 runs (114 to 125 atoms): 23 to 50 s each on one shared H100.", "checks of the proposed structures with the learned potential PET-MAD and D3(BJ), 3 runs (125 to 133 atoms): 73 to 476 s each on 8 vCPUs (Intel Xeon).", "r²SCAN+rVV10 relaxation in our DFT code, with the learned potential PET-MAD choosing the steps, 17 runs (112 to 125 atoms): 32 to 872 s each on 16 vCPUs (AMD EPYC, Intel Xeon).", "r²SCAN+rVV10 single point in our DFT code, with a search for lower electronic states, 22 runs (112 to 125 atoms): 43 to 587 s each on 16 vCPUs (AMD EPYC, AMD EPYC 9755, Intel Xeon, Intel Xeon 6975P-C).", "r²SCAN+rVV10 relaxation of a molecule in our DFT code, with the learned potential PET-MAD choosing the steps (21 atoms): 104 s on 16 vCPUs (Intel Xeon).", "r²SCAN+rVV10 single point of a molecule in our DFT code, with a search for lower electronic states (21 atoms): 66 s on 16 vCPUs (Intel Xeon).", "search for the step's paths with the learned potential PET-MAD and D3(BJ) (125 atoms): 8,955 s on 16 vCPUs (AMD EPYC).", "searches for saddles and their ends with a learned potential, and not DFT, 3 runs (125 atoms): 26 to 550 s each on one shared H100.", "turning groups about their bonds, with no energies: 2 s on 4 vCPUs (Intel Xeon).", "r²SCAN+rVV10 relaxation of a molecule in our DFT code, with the learned potential PET-MAD choosing the steps, 3 runs (3 to 11 atoms): 12 to 43 s each on 8 vCPUs (AMD EPYC).", "r²SCAN+rVV10 single point of a molecule in our DFT code, with a search for lower electronic states, 3 runs (3 to 11 atoms): 15 to 71 s each on 8 vCPUs (AMD EPYC).", "r²SCAN+rVV10 search for saddles and their ends in our DFT code, with the learned potential PET-MAD choosing the steps (125 atoms): 26,089 s on 16 vCPUs (Intel Xeon).", "rev-vdW-DF2 single point in our DFT code, with a search for lower electronic states, 3 runs (114 to 125 atoms): 83 to 119 s each on 16 vCPUs (Intel Xeon).", "RPBE single point in our DFT code, with a search for lower electronic states, 3 runs (114 to 125 atoms): 64 to 72 s each on 16 vCPUs (Intel Xeon, Intel Xeon 6975P-C).", "HSE06-D3(BJ) single point in our DFT code, with a search for lower electronic states, 3 runs (114 to 125 atoms): 20 to 26 s each on one H100.", "ωB97M-V single point in our DFT code, with a search for lower electronic states, 2 runs (114 to 125 atoms): 44 to 59 s each on one H100.", "rev-vdW-DF2 single point of a molecule in our DFT code, with a search for lower electronic states, 2 runs (3 to 11 atoms): 11 to 46 s each on 8 vCPUs (AMD EPYC, Intel Xeon).", "RPBE single point of a molecule in our DFT code, with a search for lower electronic states, 2 runs (3 to 11 atoms): 6 to 29 s each on 8 vCPUs (AMD EPYC, Intel Xeon).", "HSE06-D3(BJ) single point of a molecule in our DFT code, with a search for lower electronic states, 2 runs (3 to 11 atoms): 12 to 59 s each on 8 vCPUs (AMD EPYC, Intel Xeon).", "rev-vdW-DF2 single points on 5 structures in our DFT code, with a search for lower electronic states (125 atoms): 844 s on 16 vCPUs (Intel Xeon).", "RPBE single points on 5 structures in our DFT code, with a search for lower electronic states (125 atoms): 498 s on 16 vCPUs (Intel Xeon).", "HSE06-D3(BJ) single points on 5 structures in our DFT code, with a search for lower electronic states (125 atoms): 87 s on one H100.", "r²SCAN+rVV10 force constants by finite differences in our DFT code, 7 runs (114 to 125 atoms): 1,321 to 3,571 s each on 16 vCPUs (Intel Xeon).", "r²SCAN+rVV10 force constants by finite differences in our DFT code, 2 runs (3 to 11 atoms): 35 to 455 s each on 8 vCPUs (AMD EPYC, Intel Xeon)."]}